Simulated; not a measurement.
{"formula": "BaSb2F12", "space_group": "P-1", "property": "Pockels effect", "method": {"name": "the symmetry of the structure as r²SCAN+rVV10 relaxed it, within 0.03 Å", "program": "dft", "known_error": "It is exact for that structure, but the relaxation can lose a weak distortion, and can't find one that the starting structure's symmetry forbids."}, "notes": ["The values leave out spin–orbit coupling.", "The remaining notes are on the crystal's structure and ground state.", "The gap of a halide in r²SCAN+rVV10 is typically 25 to 35% too narrow, by our tests."], "structure": {"cell": {"a": 4.916, "b": 4.924, "c": 8.864, "alpha": 101.96, "beta": 91.98, "gamma": 96.94}, "sites": [["Ba", "1a", 0, 0, 0], ["Sb", "2i", 0.4023, 0.3105, 0.7181], ["F", "2i", 0.1253, 0.4637, 0.8501], ["F", "2i", 0.1724, 0.9657, 0.7027], ["F", "2i", 0.2405, 0.4017, 0.547], ["F", "2i", 0.3116, 0.8524, 0.3812], ["F", "2i", 0.3781, 0.336, 0.2176], ["F", "2i", 0.4593, 0.7797, 0.092]], "relaxed_in": "r²SCAN+rVV10", "starting_structure": "a calculated one from the Materials Project"}, "values": {"largest_r_pm_per_V": 0.0, "largest_n3r_pm_per_V": 0.0, "largest_n3r_over_the_permittivity_along_the_field_pm_per_V": 0.0}, "ground_state": {"method": "r²SCAN+rVV10", "program": "dft", "energy_above_hull_meV_per_atom": 0, "magnetic_order": "none"}, "notes_on_the_results": {"notes": ["It is zero, since the crystal has an inversion centre.", "The remaining notes are on the crystal's structure and ground state.", "The crystal's relaxation began in space group P1 with 15 atoms in the primitive cell, and ended within 0.03 Å of the higher symmetry of space group P-1."]}}